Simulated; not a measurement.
{"step": "MoI4* → MoI3* + I*", "covered_by": "Cl*, 10 in the cell, or 8.1 a nm²", "face": "tetragonal MoSi₂(112)", "about": "Part of a network of reactions for the thermal atomic layer deposition of MoSi2 on itself. The slab was cut from the crystal at rev-vdW-DF2's lattice (a = 3.215, c = 7.867 Å), and is 8.3 Å thick, with its lowest 57% of atoms held and Si outermost. In rev-vdW-DF2 it had the lowest surface energy of 19 endings of 9 low-index faces that aren't polar, each in its smallest cell, at chemical potentials midway between those of the film's equilibria with its two neighbouring solids. In rev-vdW-DF2's tests of this slab with Cl, CO and an adatom, a finer k-mesh than the energies' moved an energy of adsorption by up to 0.02 eV (1.8%), a wider cell (where the site was the same) by 0.03 eV (2.3%), and more held layers by 0.09 eV (7.4%), where the percentages are of those energies' mean size. Its outer atoms shift off their symmetric places, in patterns that lie within 0.02 eV a cell of one another. The film is taken to be this form of the crystal, though it may grow in another, or be amorphous.", "method": "Plane-wave PAW DFT in our DFT code. rev-vdW-DF2 made the structures and vibrations, from starts that learned potentials proposed, and r²SCAN+rVV10, optB88-vdW and RPBE are single points on those structures. optB88-vdW is close kin to rev-vdW-DF2, so their agreement shows little. RPBE has no dispersion, so it binds large fragments too weakly, to the slab and to each other. A star marks what is adsorbed. Energies are electronic, with no zero-point energy unless they say so. PET-MAD ran with D3 dispersion. The slab is Mo24Si60, with its lowest 48 atoms held, in a cell of 1.24 nm² by 27.5 Å, with a dipole correction. Its k-mesh is 2×2 shifted for structures and 3×3 for energies, which are extrapolated from a Gaussian smearing of 0.2 eV. Each energy had a search for lower electronic states. rev-vdW-DF2's also tested for a magnet, and the other methods have spin only where it found one. In a bond or a structure the slab's atoms are marked (s) and the layer's (l), and z is from the slab's highest atom under the layer alone. Atoms count as bonded within 1.22 times the sum of their covalent radii plus 0.1 Å, and hollows of different stacking aren't told apart. Wavenumbers are with the slab held still, so by the reduced mass the stretch of a bond to one of its atoms is too low, by up to about half where that atom is much the lighter. The layer is held still too, so the stretch of a heavy atom's bond to one of its light atoms can be several times too low. The layer's copies are spectators, and whatever the equation names is added to them. Every structure has that same count, which stay whole on the slab but are arranged anew, and its energy is taken against the layer alone, as its own search arranged it, which needn't be the lowest way. What is added can squeeze the spectators into the rest of a small cell, which can cost more than on a wide face at this coverage. Only a metal atom that is added, bare or in a complex, may bond to spectators, and not if one of its ligands is their like. Any other bond to one counts as another species, and so as another step. Whether such a layer would form, or last at a process's temperature, isn't tested here. Each reactant and product is at its lowest found, in a cell of its own with the whole layer. But MoI4* was sought by landing the free molecule, so a lower form may lie behind a barrier. A path may pass through such a form, and the values still count from the given one.", "the_layer_alone_in_rev-vdW-DF2": {"copies_by_their_bonds": {"Cl to 1 Si": 7, "Cl to 1 Mo and 1 Si": 3}, "it_rebuilds_the_face": "It moves atoms of the slab by up to about 1.3 Å."}, "search": "The learned potential PET-MAD began 18 scans and 40 guesses with the bonds half made, tried tops in 64 further arrangements of the spectators, and refined the lowest. DFT tried 4 of its lowest paths, and a lower one may exist. Moves between sites, of the spectators too, are taken to be faster than the step.", "known_errors": ["Against 15 barriers of small molecules on Ru, Rh, Ir and NiAl, derived from measurements (three are those of functionals that match molecular beams, one of them RPBE), the mean absolute error was 0.41 eV (46% of the mean size) in rev-vdW-DF2, 0.50 (55%) in r²SCAN+rVV10, 0.35 (39%) in optB88-vdW and 0.16 (18%) in RPBE. On average rev-vdW-DF2 put the 7 from the gas 0.56 eV (77%) too low, the 5 splittings on the surface 0.29 eV (31%) too low and the 3 recombinations 0.28 eV (22%) too high. In rev-vdW-DF2, 29 differences between them of over 0.2 eV (0.87 on average) were 58% off, and 86% had the right sign. So rev-vdW-DF2 missed our pass mark (0.2 eV and 25%, with differences under 50% off and 85% right in sign). RPBE met it. Trends between faces are barely tested. No measured case had a halogen, a precursor or a large ligand, or was on Mo or a silicide.", "In all 26 whole reactions that were checked against tabulated enthalpies (of metal halides, carbonyls and RuO₄), all four methods put the way from the gaseous precursor to the film too far uphill, by a mean 1.6 to 1.9 eV a molecule (47% to 57% of the mean size). Their spread doesn't show this error, and how it's shared among the steps is unknown.", "That check is of clean faces. Among spectators only two values were checked, water's binding among O on Ru and CO's barrier to burning among O on Rh (with 0.44 of a layer, against the measured 0.5), and the mean absolute error was 0.18 eV (20% of the mean size) in rev-vdW-DF2, 0.33 (37%) in r²SCAN+rVV10, 0.18 (21%) in optB88-vdW and 0.27 (30%) in RPBE. These are too few for a pass.", "A lower arrangement may exist. A fragment that is no step's reactant has seldom had such a start.", "Of 161 random states and tops on covered faces, a search twice as long from another seed found one lower by over 0.1 eV for 29 (18%), by 1.12 eV at most, and only a higher one for 25. It found one for 1 of the 2 that had none.", "In 14 random cases with no spin in the narrower cells, VASP's r²SCAN+rVV10 gave the saddles' heights over their two ends within 0.008 eV of this program's on average (1.0% of their mean size), and 0.04 eV at worst."], "outcome": "On the lowest proposed path DFT found no saddle, and its products relaxed straight back to the reactants. The path may rise further, so the barrier is a lower bound for it. The top is no stationary point: DFT relaxed it with its reacting coordinates held where PET-MAD's path was highest, and with springs on any other bond within the adsorbate that was about to part.", "top_above_the_reactants_eV": {"covered": {"rev-vdW-DF2": 1.82, "r²SCAN+rVV10": 1.74, "optB88-vdW": 2.06, "RPBE": 3.07, "range": "1.33 eV, 61% of their mean size (0.32 eV without RPBE)"}}, "top_above_the_free_molecule_eV": {"covered": {"r²SCAN+rVV10": 1.15, "optB88-vdW": 1.28, "RPBE": 3.34, "signs": "agree"}}, "rates": {"about": "By transition-state theory, at kT/h over the highest in free energy of the top and the two sides, with no tunnelling, diffusion or count of equivalent paths. Where two fragments meet, a constant is per site, and is to be multiplied by both coverages. The adsorbate's atoms vibrate harmonically on a rigid slab, with imaginary modes and those under 50 cm⁻¹ raised to that, which understates the entropy of what is loosely bound. They leave out the layer's own vibrations and the entropy of its arrangements. The products apart have no energy here, so no rise to them is counted.", "°C": [200, 300, 400], "forward": {"rev-vdW-DF2_zero_point_change_to_the_top_eV": 0.0, "rev-vdW-DF2_prefactor_over_the_top_at_300_°C_per_s": "3.5e+11", "log10_rate_constant_per_s": {"rev-vdW-DF2": [-7.8, -4.4, -2.0], "r²SCAN+rVV10": [-6.9, -3.7, -1.4], "optB88-vdW": [-10.4, -6.6, -3.9], "RPBE": [-21.1, -15.4, -11.4], "range": [14.2, 11.7, 10.0], "range_without_RPBE": [3.5, 2.9, 2.5]}}, "from_the_gas": {"about": "Of an ideal gas that is trapped at every collision, and then either leaves or takes this step, on 15 sites a nm². It assumes a free way to where the path begins, which may be a ready hole in the layer, so the real chance may be orders of magnitude lower.", "collisions_per_site_and_s_at_10_Pa": [3300.0, 3000.0, 2800.0], "log10_chance_per_collision_if_the_way_in_is_free": {"rev-vdW-DF2": [-20.2, -17.7, -15.9], "r²SCAN+rVV10": [-19.3, -16.9, -15.3], "optB88-vdW": [-20.7, -18.1, -16.2], "RPBE": [-42.6, -36.2, -31.6], "range": [23.3, 19.3, 16.3], "range_without_RPBE": [1.4, 1.2, 0.9]}}}, "in_rev-vdW-DF2": {"apart": {"MoI4*": "it lies clear of the slab", "I*": "I to 1 Si"}, "along_the_path": {"before": {"eV_against_the_top_on_the_structures_mesh": -0.07, "parting_Mo1–I2_Å": 3.08, "bonded": "I to 1 Mo and 1 Si; Mo to a spectator's Cl (×2)"}, "top": {"eV_against_the_top_on_the_structures_mesh": 0.0, "parting_Mo1–I2_Å": 3.51, "bonded": "I to 1 Mo and 1 Si; Mo to a spectator's Cl (×2)"}}, "at_the_top": {"bonds_to_the_slab_Å": {"I2–Si(s)": [2.58], "I2–Mo(s)": [3.0]}, "own_bonds_Å": {"Mo1–I3": 2.6, "Mo1–I4": 2.63, "Mo1–I5": 2.65}, "bader_charge_e": 0.14, "bader_charges_e": {"Mo1": 1.19, "I2": -0.26, "I3": -0.21, "I4": -0.27, "I5": -0.3}, "work_function_eV": {"the_layer_alone": 5.7, "with_it": 5.52}, "moment_of_the_cell_μB": 2.3, "wavenumbers_cm-1": "10 19 30 41 49 54 61 73 79 91 98 121 201 219 231", "to_the_nearest_spectators_Å": ["Mo1–Cl(l) 2.47", "Mo1–Cl(l) 2.64", "I2–Cl(l) 3.56"], "structure_Å": "Mo1 0.00 0.00 3.08; I2 1.85 1.96 0.83; I3 -0.92 -1.95 4.53; I4 -1.27 2.16 3.87; I5 2.19 0.52 4.47; Mo(s) 2.45 0.80 -1.88; Si(s) 1.59 3.39 -1.31; Cl(l) 1.48 -1.21 1.51; Cl(l) -2.09 -0.44 1.52; Cl(l) 5.22 3.08 0.58"}}, "notes": ["On the clean face's lowest proposed path DFT found no saddle, as it only falls towards the products, so there is no top to compare.", "MoI4* is bound differently on the clean face (Mo to 1 Mo and 2 Si; I to 1 Si (×4)), so the two faces' values are of unlike states.", "In RPBE the reactant lies above the free molecule at this structure, so barriers and rates from that state mean little there."], "doubts": ["Some of these results are doubtful; see the notes after them."], "notes_on_the_results": {"doubts": ["MoI4*, with the layer, moves an atom of the slab by about 1.36 Å, so it doesn't simply lie on the face as that was cut.", "On PET-MAD 20 of 112 starts of MoI4* broke up, so it may split where it reaches the slab, as most of those starts put it in a ready hole in the layer. Its state is only the lowest that stayed whole.", "In rev-vdW-DF2 2 of 5 starts of MoI4* on the clean face didn't stay as they were. The lowest of those became MoI2* + 2 I*, 1.99 eV below the given state, which may be short-lived.", "On PET-MAD 25 of 112 starts of MoI4* on the clean face broke up, so it may split as it lands. Its state is only the lowest that stayed whole.", "I*, with the layer, moves an atom of the slab by about 1.34 Å, so it doesn't simply lie on the face as that was cut.", "The top, with the layer, moves an atom of the slab by about 0.94 Å, so it doesn't simply lie on the face as that was cut."]}, "run_times": ["a search for a fragment's layers with the learned potential PET-MAD (102 atoms): 1,778 s on 16 vCPUs (AMD EPYC).", "anneals by molecular dynamics, and relaxations with a learned potential, and not DFT (94 atoms): 93 s on one shared H100.", "relaxations with a learned potential, and not DFT (94 atoms): 1 s on one shared H100.", "rev-vdW-DF2 relaxation of a slab in our DFT code, 5 runs (94 atoms): 45 to 301 s each on 16 vCPUs (AMD EPYC, Intel Xeon).", "rev-vdW-DF2 single point on a slab in our DFT code, with a search for lower electronic states, 4 runs (94 to 99 atoms): 84 to 444 s each on 16 vCPUs (AMD EPYC, Intel Xeon).", "a search for a fragment's poses with the learned potential PET-MAD (89 atoms): 1,385 s on 16 vCPUs (AMD EPYC).", "a search for a step's saddles with the learned potential PET-MAD, 2 runs (89 to 99 atoms): 1,209 to 1,856 s each on 16 vCPUs (AMD EPYC, Intel Xeon).", "a search for a fragment's poses among spectators with the learned potential PET-MAD (99 atoms): 1,429 s on 16 vCPUs (AMD EPYC).", "rev-vdW-DF2 search for a saddle and its ends in our DFT code, with the learned potential PET-MAD choosing the steps (99 atoms): 6,662 s on 16 vCPUs (Intel Xeon).", "r²SCAN+rVV10 single point on a slab in our DFT code, with a search for lower electronic states, 2 runs (94 to 99 atoms): 399 to 1,441 s each on 16 vCPUs (Intel Xeon).", "optB88-vdW single point on a slab in our DFT code, with a search for lower electronic states, 2 runs (94 to 99 atoms): 60 to 299 s each on 16 vCPUs (Intel Xeon).", "RPBE single point on a slab in our DFT code, with a search for lower electronic states, 2 runs (94 to 99 atoms): 41 to 239 s each on 16 vCPUs (AMD EPYC, Intel Xeon).", "rev-vdW-DF2 force constants of an adsorbate by finite differences in our DFT code (99 atoms): 1,286 s on 16 vCPUs (Intel Xeon)."]}